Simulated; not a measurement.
{"series": "The hop of an interstitial B in crystals with a gap, at the charge +3", "what_changes": "the host", "about": "These values are gathered from the members' own records, and the series may have further members that aren't given here. A pair of members is compared in the methods that have both. The methods disagree on it if two put it in opposite orders, each by more than any stated margin, and it's otherwise too close to tell if one is within that margin. Signs are counted likewise. A percentage is null where the mean size is within the margin. Agreement between methods doesn't show that they're right.", "quantities": [{"quantity": "the migration volume, in Å³", "methods_and_checks": ["Plane-wave PAW DFT, from supercells' stresses, with each method on its own lattice. This kind missed its check against measurements. The main methods missed five measured migration volumes, all small, by 93% of their mean size on average. Only one was in a host with a gap, germanium, where r²SCAN has the right sign but over twice the size. No saddle's anisotropy was checked. A migration volume can depend on the supercell's size, mostly in oxides and Ge. In r²SCAN a larger supercell changed 13 of 77 migration volumes by over 10% and 0.5 Å³, with a median of 19% among those. Ten of them were among the 32 in oxides, and two among the five in Ge."], "members": [{"member": "3C-SiC", "r²SCAN": 4.4, "HSE06": 4.4, "PBEsol": 4.3}, {"member": "4H-SiC"}, {"member": "anatase TiO2"}, {"member": "bixbyite In2O3", "note": "The atom that moves most is O."}, {"member": "bixbyite Sc2O3", "note": "The atom that moves most is O."}, {"member": "bixbyite Y2O3"}, {"member": "crystalline InGaZnO4 with Ga and Zn ordered"}, {"member": "monoclinic HfO2"}, {"member": "monoclinic ZrO2"}, {"member": "orthorhombic Si2N2O", "note": "The atom that moves most is Si."}, {"member": "polar Hf0.5Zr0.5O2 with its cations ordered"}, {"member": "polar orthorhombic HfO2"}, {"member": "quartz-type GeO2", "note": "The atom that moves most is Ge."}, {"member": "rhombohedral LaAlO3", "note": "This volume probably depends on the supercell."}, {"member": "rock-salt MgO"}, {"member": "rutile GeO2", "note": "The atom that moves most is Ge."}, {"member": "rutile SnO2"}, {"member": "wurtzite AlN", "r²SCAN": 1.4, "HSE06": 1.5}, {"member": "wurtzite BeO", "note": "In its lowest form the added B has taken a site of Be, and the lattice nearby has made room for the Be that it ousted."}, {"member": "wurtzite GaN", "PBEsol": 1.4}, {"member": "wurtzite ZnO"}, {"member": "zinc-blende CdTe", "note": "The atom that moves most is Cd.", "r²SCAN": -20.0, "HSE06": -21.4, "DD-r²SCAN": -20.1}, {"member": "zinc-blende ZnS", "note": "The atom that moves most is Zn.", "r²SCAN": -7.6, "HSE06": -8.6, "DD-r²SCAN": -8.0}, {"member": "zinc-blende ZnSe", "note": "The atom that moves most is Zn.", "r²SCAN": -1.5}, {"member": "zircon-type HfSiO4"}, {"member": "zircon-type ZrSiO4"}, {"member": "α-quartz"}, {"member": "β-Ga2O3", "note": "The atom that moves most is O."}]}]}